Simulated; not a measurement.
{"formula": "K2HgTiO4", "space_group": "C2", "property": "band gap", "method": {"name": "HSE06, without phonons or spin–orbit coupling, but for the values that name the coupling", "program": "dft", "known_error": "In our tests on 25 oxides of early transition metals to which it gave 2 to 4 eV, HSE06 missed the measured gap, mostly an edge of absorption, by 0.4 eV on average, and was usually too wide."}, "notes": ["HSE06's band edges were sought on its k-mesh, at points where the ground state's bands lie at or near their edges, and where its own levels pointed to a narrower gap. So a place that symmetry doesn't fix is usually taken from those bands, and is only rough.", "The change that spin–orbit coupling makes to the gap is from HSE06 made self-consistent with it.", "Coordinates of k are in the reciprocal axes of the conventional cell."], "values": {"band_gap_eV": 3.84, "gap_type": "indirect", "valence_top_at": "near k = (0.95, 0, −0.26)", "conduction_bottom_at": "Γ", "least_direct_gap_eV": 4.65, "least_direct_gap_at": "zone-boundary point k = (0, 1, 0)", "band_gap_with_spin_orbit_eV": 3.81, "least_direct_gap_with_spin_orbit_eV": 4.63}, "structure": {"cell": {"a": 8.646, "b": 7.246, "c": 6.002, "beta": 133.13}, "sites": [["K", "2a", 0, 0, 0], ["K", "2b", 0, 0.2111, 0.5], ["Hg", "2a", 0, 0.5183, 0], ["Ti", "2b", 0, 0.7019, 0.5], ["O", "4c", 0.1473, 0.5468, 0.4459], ["O", "4c", 0.1885, 0.8338, 0.8387]], "relaxed_in": "r²SCAN", "starting_structure": "a calculated one from the Alexandria database"}, "ground_state": {"method": "r²SCAN", "program": "dft", "energy_above_hull_meV_per_atom": 54, "band_gap_eV": 2.87, "band_gap_with_spin_orbit_eV": 2.84, "magnetic_order": "none"}, "run_times": {"this_property": ["HSE06 single point with band energies, 2 runs (8 atoms): 14 s (4×4×4 k-mesh, bands at 1 k-point) and 15 s (3×3×3 k-mesh, bands at 2 k-points) on 16 vCPUs (Intel Xeon).", "HSE06+SOC single point with band energies (8 atoms, 3×3×3 k-mesh, bands at 2 k-points): 37 s on 16 vCPUs (AMD EPYC).", "Together these used 18 vCPU-minutes."]}}